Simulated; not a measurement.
{"formula": "AgCu2PS4", "space_group": "Pmn2_1", "property": "band gap under pressure", "method": {"name": "r²SCAN, from cells of slightly less and more volume with the shape and atoms relaxed, at 0 K", "program": "dft", "known_error": "In our tests of r²SCAN on nine mostly stiff crystals without moments, the gap's dE/d ln V was on average 1.0 eV from the measured one and its dE/dP 7 meV per GPa, though a soft crystal's error per GPa can be many times that."}, "notes": ["The remaining notes are on the crystal's structure and ground state.", "r²SCAN puts Cu's and Ag's filled d levels too high, so such a compound's gap is typically 0.6 to 1.1 eV too narrow, and can close."], "structure": {"cell": {"a": 7.633, "b": 6.267, "c": 6.176}, "sites": [["Ag", "2a", 0, 0.1486, 0], ["Cu", "4b", 0.2486, 0.3187, 0.5009], ["P", "2a", 0, 0.8129, 0.5085], ["S", "2a", 0, 0.1343, 0.5937], ["S", "2a", 0, 0.779, 0.174], ["S", "4b", 0.2204, 0.6622, 0.6333]], "relaxed_in": "r²SCAN", "starting_structure": "a calculated one from the Materials Project"}, "values": {"gap_slope_with_pressure_meV_per_GPa": 52.9, "gap_slope_with_log_volume_eV": -4.09, "least_direct_gap_slope_with_log_volume_eV": -4.5, "hydrostatic_bulk_modulus_GPa": 77.2}, "ground_state": {"method": "r²SCAN", "program": "dft", "energy_above_hull_meV_per_atom": 0, "band_gap_eV": 1.52, "magnetic_order": "none"}, "notes_on_the_results": {"notes": ["With 2% less and more volume (steps of 0.02 in ln V), and the shape and atoms relaxed, the pressure changes by +1.62 and −1.47 GPa, which is a bulk modulus of 77.2 GPa. Each 1% of volume changes a by 0.34%, b by 0.38% and c by 0.27%.", "The r²SCAN gap changes by +83 meV when squeezed and by −81 meV when stretched, so dE/d ln V is −4.09 eV and dE/dP is 52.9 meV per GPa.", "The least direct gap changes by +91 meV when squeezed and by −89 meV when stretched, so its dE/d ln V is −4.50 eV and its dE/dP is 58.2 meV per GPa."]}, "run_times": {"this_property": ["r²SCAN relaxation in a fixed cell, 6 runs (16 atoms, 150 k-points): from 43 s (2 steps) to 95 s (6 steps) on 16 vCPUs, summing to 6.7 min.", "r²SCAN single point with band energies, 3 runs (16 atoms, 36 k-points, bands at 48 k-points): 10 to 19 s each on 16 vCPUs, summing to 42 s.", "Together these used 2.0 vCPU-hours."]}}